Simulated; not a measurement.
{"formula": "CsPaH2F8", "space_group": "P-3", "property": "electric field gradients and quadrupole couplings", "method": {"name": "r²SCAN", "program": "dft", "known_error": "In our tests on 74 crystals, 83 quadrupole couplings of various elements lay typically 10% from the measured ones, and within 25% four times in five, though small ones can be far off."}, "notes": ["The gradients are for atoms at rest. Vzz is the tensor's principal value of largest size. A coupling is the size of eQVzz/h, for the isotope's tabulated quadrupole moment Q (Stone, IAEA, INDC(NDS)-0833, 2021). A site's number counts its element's sites in the structure's order. The gradients are calculated with harder PAW data than usual, which can change the gradients at elements other than Pa by about a tenth.", "Spin–orbit coupling is left out, which can move the gradients at and beside Pa. In our tests it moved some heavy elements' by next to nothing, and Bi's in Bi₂Se₃ by over half.", "Our tests had no ²H.", "The remaining notes are on the crystal's structure and ground state.", "Few compounds of Pa have been made, so a missing competing phase is likelier than usual.", "Where empty 5f levels set the gap, that in r²SCAN can be far narrower than a hybrid functional's, and we haven't tested it against measurement.", "With spin–orbit coupling a gap in r²SCAN is usually too narrow, so it needn't be nearer the real one than the gap without."], "structure": {"cell": {"a": 5.214, "c": 8.421}, "sites": [["Cs", "1a", 0, 0, 0], ["Pa", "1b", 0, 0, 0.5], ["H", "2d", "1/3", "2/3", 0.2068], ["F", "2d", "1/3", "2/3", 0.0948], ["F", "6g", 0.0222, 0.3299, 0.347]], "relaxed_in": "r²SCAN", "starting_structure": "a calculated one from the Alexandria database"}, "values": {"sites": {"Cs": {"Vzz_1e21_V_per_m2": 5.42, "asymmetry": 0.0, "isotope": "133Cs", "quadrupole_coupling_size_MHz": 0.45, "highest_NQR_line_MHz": 0.096}, "Pa": {"Vzz_1e21_V_per_m2": -29.3, "asymmetry": 0.0, "Vzz_axis": "along c"}, "H": {"Vzz_1e21_V_per_m2": 3.89, "asymmetry": 0.0, "isotope": "2H", "quadrupole_coupling_size_MHz": 0.269, "highest_NQR_line_MHz": 0.202}, "F1": {"Vzz_1e21_V_per_m2": 22.6, "asymmetry": 0.0}, "F2": {"Vzz_1e21_V_per_m2": 3.01, "asymmetry": 0.2}}}, "ground_state": {"method": "r²SCAN", "program": "dft", "energy_above_hull_meV_per_atom": 49, "magnetic_order": "none"}, "run_times": {"this_property": ["r²SCAN single point with electric field gradients (12 atoms, 192 k-points, 800 eV cutoff): 54 s on 4 vCPUs (Intel Xeon)."]}}